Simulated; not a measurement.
{"formula": "CdBiSb", "space_group": "P1", "property": "band gap", "method": {"name": "HSE06, without phonons or spin–orbit coupling, but for the values that name the coupling", "program": "dft", "known_error": "In our tests HSE06 closed several narrow gaps, of up to 0.3 eV, and an optical one of 0.75 eV. A zero can also be false where the real crystal has a lower symmetry."}, "caution": "The crystal's structure or ground state is in some doubt; see the notes after the results.", "values": {"band_gap_eV": 0.0, "band_gap_with_spin_orbit_eV": 0.0}, "structure": {"cell": {"a": 4.459, "b": 6.321, "c": 6.393, "alpha": 81.84, "beta": 74.68, "gamma": 74.43}, "sites": [["Cd", "1a", 0, 0, 0], ["Cd", "1a", 0.0344, 0.6888, 0.653], ["Bi", "1a", 0.5306, 0.4385, 0.9033], ["Bi", "1a", 0.9931, 0.3468, 0.3372], ["Sb", "1a", 0.5031, 0.0773, 0.6016], ["Sb", "1a", 0.4957, 0.7832, 0.2471]], "relaxed_in": "r²SCAN+rVV10", "starting_structure": "a calculated one from the Alexandria database"}, "ground_state": {"method": "r²SCAN+rVV10", "program": "dft", "energy_above_hull_meV_per_atom": 110, "band_gap_eV": 0.0, "band_gap_with_spin_orbit_eV": 0.0, "magnetic_order": "none"}, "notes_on_the_results": {"notes": ["When HSE06 is made self-consistent with spin–orbit coupling, there is still no gap.", "The remaining notes are on the crystal's structure and ground state.", "Started from a learned potential's guess instead, DFT relaxes the crystal into another form, with space group P1 and 30.38 Å³ per atom, which is 6 meV per atom lower, and which the energy above the hull doesn't count."]}, "run_times": {"this_property": ["HSE06 single point with band energies (6 atoms, 96 k-points, bands at 11 k-points): 62 s on 16 vCPUs (Intel Xeon).", "r²SCAN+SOC single point with band energies (6 atoms, 192 k-points, with a search for the band edges over many further k-points): 67 s on 16 vCPUs (Intel Xeon).", "HSE06+SOC single point with band energies (6 atoms, 96 k-points, bands at 5 k-points): 5.8 min on 16 vCPUs (Intel Xeon).", "r²SCAN single point (6 atoms, 60 k-points): 6 s on 4 vCPUs (AMD EPYC).", "r²SCAN single point (6 atoms, 600 k-points): 24 s on 16 vCPUs (Intel Xeon).", "r²SCAN single point with band energies (6 atoms, 324 k-points, bands at 724 k-points): 35 s on 16 vCPUs (Intel Xeon).", "Together these used 2.4 vCPU-hours."]}}